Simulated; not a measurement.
{"formula": "Bi4In9Ga3S24", "space_group": "Pm", "property": "band gap", "method": {"name": "HSE06, without phonons or spin–orbit coupling, but for the values that name the coupling", "program": "dft", "known_error": "In our tests on 56 compounds of Tl, Pb or Bi, HSE06 without spin–orbit coupling missed the measured gap by 0.5 eV on average, and was usually too wide."}, "notes": ["Whether the gap is direct is left open, since the calculated cell is nearly 2 copies of a smaller one, whose bands it folds together.", "The change that spin–orbit coupling makes to the gap is from HSE06 made self-consistent with it.", "HSE06's band edges weren't searched for again with the coupling, so its gap with that may really be narrower.", "In our tests on 16 gaps under 4 eV, HSE06 with the coupling was 0.2 eV narrower than measured on average, and it can be 1 eV narrower in an ionic crystal."], "caution": "The crystal's structure or ground state is in some doubt; see the notes after the results.", "values": {"band_gap_eV": 2.68, "gap_type": null, "least_direct_gap_eV": null, "band_gap_with_spin_orbit_eV": 2.31}, "structure": {"cell": {"a": 12.345, "b": 3.821, "c": 20.075, "beta": 96.37}, "sites": [["Bi", "1a", 0, 0, 0], ["Bi", "1a", 0.5055, 0, 0.4981], ["Bi", "1b", 0.19, 0.5, 0.4059], ["Bi", "1b", 0.6837, 0.5, 0.9066], ["In", "1a", 0.1959, 0, 0.5736], ["In", "1a", 0.2139, 0, 0.1772], ["In", "1a", 0.2768, 0, 0.7919], ["In", "1a", 0.6892, 0, 0.074], ["In", "1a", 0.7188, 0, 0.6741], ["In", "1b", 0.4852, 0.5, 0.7256], ["In", "1b", 0.5025, 0.5, 0.3315], ["In", "1b", 0.9775, 0.5, 0.2276], ["In", "1b", 0.9936, 0.5, 0.8331], ["Ga", "1a", 0.7731, 0, 0.2853], ["Ga", "1b", 0.4179, 0.5, 0.1193], ["Ga", "1b", 0.9257, 0.5, 0.6195], ["S", "1a", 0.0764, 0, 0.459], ["S", "1a", 0.0806, 0, 0.7744], ["S", "1a", 0.1045, 0, 0.28], ["S", "1a", 0.3338, 0, 0.0719], ["S", "1a", 0.3509, 0, 0.6789], ["S", "1a", 0.3803, 0, 0.381], ["S", "1a", 0.5708, 0, 0.9598], ["S", "1a", 0.5903, 0, 0.2731], ["S", "1a", 0.6117, 0, 0.7779], ["S", "1a", 0.843, 0, 0.5712], ["S", "1a", 0.8417, 0, 0.1814], ["S", "1a", 0.8733, 0, 0.8833], ["S", "1b", 0.0864, 0.5, 0.1245], ["S", "1b", 0.1087, 0.5, 0.633], ["S", "1b", 0.1142, 0.5, 0.9469], ["S", "1b", 0.3159, 0.5, 0.522], ["S", "1b", 0.3494, 0.5, 0.2231], ["S", "1b", 0.3825, 0.5, 0.8399], ["S", "1b", 0.5923, 0.5, 0.6216], ["S", "1b", 0.6007, 0.5, 0.1318], ["S", "1b", 0.6205, 0.5, 0.4459], ["S", "1b", 0.8105, 0.5, 0.0232], ["S", "1b", 0.8514, 0.5, 0.7216], ["S", "1b", 0.8573, 0.5, 0.3325]], "relaxed_in": "r²SCAN+rVV10", "starting_structure": "a calculated one from the Materials Project"}, "ground_state": {"method": "r²SCAN+rVV10", "program": "dft", "energy_above_hull_meV_per_atom": 2, "band_gap_eV": 2.19, "band_gap_with_spin_orbit_eV": 1.89, "magnetic_order": "none"}, "notes_on_the_results": {"notes": ["The remaining notes are on the crystal's structure and ground state.", "The ground state's band edges weren't searched for again with spin–orbit coupling, so its gap with that may be too wide."]}, "run_times": {"this_property": ["HSE06 single point with band energies, 2 runs (40 atoms, 6 k-points): 50 s (bands at 3 k-points) and 74 s (bands at 9 k-points) on 32 vCPUs (AMD EPYC).", "HSE06+SOC single point with band energies (40 atoms, 6 k-points, bands at 3 k-points): 6.5 min on 32 vCPUs (AMD EPYC).", "Together these used 4.6 vCPU-hours."]}}